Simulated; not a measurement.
{"formula": "Co4Ni15Al", "space_group": "P4/mmm", "property": "magnetic ground state among collinear orders", "method": {"name": "r²SCAN", "program": "dft", "known_error": "On metals of V to Ni other than oxides and halides in our tests, it told rightly whether a magnet has a net moment or is an antiferromagnet in 82 of 96, made strong magnets' net moments 14% too large on average, and gave moments to 13 of 22 that have no magnetic order. Its competing phases and elements may have used any of our builds. Put on one zero, their energies agreed within 0.13 meV per atom in nine of ten, but about one magnetic run in fifty ended in another state."}, "notes": ["The moments are spins alone, and a site's is that within a sphere whose radius is about 0.4 of its atom's shortest bond.", "A label such as Co1 counts that element's sites, in the structure's order.", "Moments that are too large can reverse the polarisation's sign, as they do in iron.", "r²SCAN puts the magnetic metals Cr, Fe and Co too low in energy beside many of their compounds, so one that has been made can seem unstable, most of all where that element is among its competing phases.", "In our tests r²SCAN made most magnetic metals' net moments too large, a few by over half. A weak moment can be several times too large, and even a large one may not be real."], "caution": "Some of these results are doubtful; see the notes after them.", "values": {"magnetic_order": "ferromagnetic", "kind_of_order_is_decided_in_this_method": true, "net_moment_μB_per_formula_unit": 17.95, "magnetisation_T": 0.98, "site_moments_μB": {"Co1": 2.07, "Co2": 2.09, "Ni1": 0.48, "Ni2": 0.79, "Ni3": 0.82, "Ni4": 0.8, "Ni5": 0.62, "Ni6": 0.81, "Al": -0.04}, "spin_polarisation_at_fermi_level_percent": -69, "list_of_orders": [{"order": "parallel spins", "energy_meV_per_magnetic_atom": 0}, {"order": "parallel spins with another filling of the orbitals", "energy_meV_per_magnetic_atom": 5.5}, {"order": "spins opposed in none of the Ni4–Ni6 pairs at 2.46 Å, none of the Co1–Ni6 pairs at 2.48 Å, none of the Co2–Co2 pairs at 3.47 Å and all of the Co1–Co1 pairs at 7.07 Å", "energy_meV_per_magnetic_atom": 7.1}]}, "structure": {"cell": {"a": 3.488, "c": 17.601}, "sites": [["Co", "2g", 0, 0, 0.2011], ["Co", "2g", 0, 0, 0.4012], ["Ni", "1c", 0.5, 0.5, 0], ["Ni", "2e", 0, 0.5, 0.5], ["Ni", "2h", 0.5, 0.5, 0.2012], ["Ni", "2h", 0.5, 0.5, 0.4], ["Ni", "4i", 0, 0.5, 0.1022], ["Ni", "4i", 0, 0.5, 0.3012], ["Al", "1a", 0, 0, 0]], "relaxed_in": "r²SCAN", "starting_structure": "a calculated one from the Alexandria database"}, "ground_state": {"method": "r²SCAN", "program": "dft", "energy_above_hull_meV_per_atom": 24}, "notes_on_the_results": {"notes": ["By their coarse meshes of k-points, the list's energies can be several meV off.", "The polarisation is averaged over about 0.1 eV, and is negative since it favours the minority spin.", "This is the lowest state found from 53 collinear starts. The list's distances and energies, per magnetic atom, are from rougher runs with fewer k-points, on the structure relaxed from parallel spins. With the two compared states relaxed and with the full k-points, the best other state lies 6.0 meV per magnetic atom higher. The list leaves out further states, from +5.5 up. The atoms that count as magnetic here are all of the Co and 93% of the Ni."]}}